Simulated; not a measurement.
{"formula": "Np2Ir3Zn", "space_group": "R-3m", "property": "electric field gradients and quadrupole couplings", "method": {"name": "r²SCAN", "program": "dft", "known_error": "These runs use the DFT code's usual PAW data, as the ground state did."}, "notes": ["The gradients are for atoms at rest. Vzz is the tensor's principal value of largest size. A coupling is the size of eQVzz/h, for the isotope's tabulated quadrupole moment Q (Stone, IAEA, INDC(NDS)-0833, 2021).", "Spin–orbit coupling is left out, which can move the gradients at and beside Np and Ir. In our tests it moved some heavy elements' by next to nothing, and Bi's in Bi₂Se₃ by over half.", "The gradients are those of the magnetic state, whose order, uneven filling of the orbitals or slight distortion can give a site a gradient or an asymmetry that the structure's symmetry forbids. Where it makes a site's atoms differ, the largest is given. An NQR line leaves out the hyperfine field of that order, which would split it.", "The remaining notes are on the crystal's structure and ground state.", "A partly filled 5f shell has several states in r²SCAN, and a calculation can end in one that is up to 0.1 eV per atom above the lowest, with another gap and another ranking of the magnetic orders. In our tests, r²SCAN's volumes for metals with moments on uranium, plutonium or americium ran from 6% too small to 15% too large.", "The ground state's moments on neptunium are the spins alone, without the orbital moments that spin–orbit coupling brings. The real moments on neptunium, and their order, may be quite different, and in many such metals they vanish.", "DFT can miss strong correlation in the 5f bands of neptunium, so the real states at the Fermi level may be quite different.", "r²SCAN can give a metal moments that are too large, or that the real one lacks, and can choose the wrong order."], "caution": "Some of these results are doubtful; see the notes after them.", "values": {"sites": {"Np": {"Vzz_1e21_V_per_m2": null}, "Ir": {"Vzz_1e21_V_per_m2": 26.3, "asymmetry": 0.93, "Vzz_axis": "at 51° to its shortest bond (to Zn)", "isotope": "191Ir", "quadrupole_coupling_size_MHz": 518, "highest_NQR_line_MHz": 294}, "Zn": {"Vzz_1e21_V_per_m2": -6.36, "asymmetry": 0.0, "isotope": "67Zn", "quadrupole_coupling_size_MHz": 18.8, "highest_NQR_line_MHz": 5.63}}}, "structure": {"cell": {"a": 5.533, "c": 12.143}, "sites": [["Np", "6c", 0, 0, 0.3736], ["Ir", "9d", 0.5, 0, 0.5], ["Zn", "3a", 0, 0, 0]], "relaxed_in": "r²SCAN", "starting_structure": "a calculated one from the Alexandria database"}, "ground_state": {"method": "r²SCAN", "program": "dft", "energy_above_hull_meV_per_atom": 0, "magnetic_order": "ferromagnetic"}, "notes_on_the_results": {"notes": ["In 10²¹ V/m², Vzz comes out as +12.1 (asymmetry 0.00) at Np. That isn't given as a value, since the f shell may be partly filled, and this calculation can't be relied on for which of its orbitals are filled.", "By Löwdin's projections in the DFT code, Ir's d orbitals hold 8.01 electrons, and dxy + dx²−y² − (dxz + dyz)/2 − dz² is −0.11, with z along the axis of Vzz. These counts move charge from anions to cations, so they compare only between sites with like neighbours, and to about 0.03 electron. A positive imbalance makes Vzz more positive, but uneven p orbitals, which aren't counted, often outweigh it.", "The gradient at Ir is less sure than the known error says.", "At Zn, a coarser mesh of k-points may change the gradient by up to a quarter, or by 0.04 × 10²¹ V/m² where it is small.", "Where the asymmetry is near 1, Vzz's sign and axis say little."]}, "run_times": {"this_property": ["r²SCAN single point with electric field gradients (6 atoms, 16×16×16 k-mesh, spin-polarised): 45 s on 16 vCPUs (Intel Xeon).", "r²SCAN single point with electric field gradients on a coarser k-mesh as a check (6 atoms, 13×13×13 k-mesh, spin-polarised): 5.1 min on 4 vCPUs (Intel Xeon).", "r²SCAN single point (6 atoms, 1,024 k-points, spin-polarised): 2.2 min on 4 vCPUs (Intel Xeon).", "Together these used 41 vCPU-minutes."]}}